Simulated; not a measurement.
{"formula": "Rb2Pb(SeO4)2", "space_group": "R-3m", "property": "surface energy and band edges", "of": {"face": "(0 1 -1 2)", "termination": "O, with Rb at 0.31 Å beneath it as cut"}, "method": {"name": "r²SCAN on a slab, with HSE06 for the band edges that are marked so", "program": "dft", "known_error": "In our tests on ten faces, ionisation energies were on average 0.4 eV off in HSE06 and 0.8 in r²SCAN, and up to 1.1 and 1.7 too low (MgO), and seven faces' affinities 0.3 and 0.4 eV off on average, and up to 0.9 and 1.2; the surface energy is untested."}, "notes": ["The cut breaks 17.2 Rb–O (2.73 to 3.06 Å) and 4.3 Pb–O (2.66 Å) bonds per nm², for the two new faces together.", "The slab is bare and stoichiometric. A learned potential (PET-OMat) chose its cut and starting positions, from which r²SCAN relaxed it, with its middle held. A reconstruction may have been missed.", "The remaining notes are on the crystal's structure and ground state.", "The gap in r²SCAN is typically 20 to 30% too narrow, by our tests.", "With spin–orbit coupling a gap in r²SCAN is usually too narrow, so it needn't be nearer the real one than the gap without."], "structure": {"cell": {"a": 5.783, "c": 21.987}, "sites": [["Rb", "6c", 0, 0, 0.1988], ["Pb", "3a", 0, 0, 0], ["Se", "6c", 0, 0, 0.3975], ["O", "6c", 0, 0, 0.3232], ["O", "18h", 0.1556, 0.8444, 0.5771]], "relaxed_in": "r²SCAN", "starting_structure": "a calculated one from the Materials Cloud three-dimensional crystals database, as copied in the data set Massive Atomic Diversity", "slab": {"atoms": 65, "thickness_A": 22.8, "surface_cell": {"a": 5.78, "b": 8.05, "gamma": 90.0}}}, "values": {"surface_energy_J_per_m2": 0.32, "ionisation_energy_eV": 6.47, "electron_affinity_eV": 2.18, "ionisation_energy_hse06_eV": 7.13, "electron_affinity_hse06_eV": 1.86, "gap_at_face_eV": 4.29, "tensile_surface_stress_averaged_over_directions_N_per_m": 0.7, "outer_atoms_move_out_from_slab_middle_A": {"O": -0.03}}, "ground_state": {"method": "r²SCAN", "program": "dft", "energy_above_hull_meV_per_atom": 0, "magnetic_order": "none"}, "notes_on_the_results": {"notes": ["The values leave out spin–orbit coupling, which takes the crystal's gap from 4.29 to 3.92 eV, and can move both band edges."]}, "run_times": {"this_property": ["The learned potential PET-OMat, first guess at the structure, which DFT may not use (13 atoms): 11 s on 4 vCPUs (AMD EPYC).", "The learned potential PET-OMat, screening and relaxations of candidate slabs, 3 runs (at most 128 atoms): from 3.5 min (1 face) to 11 min (12 faces) on 16 vCPUs (AMD EPYC), summing to 19 min.", "r²SCAN relaxation in a fixed cell, 6 runs (cell with vacuum): from 12 s (26 atoms, 9 k-points, 5 steps) to 82 s (130 atoms, 4 k-points, 6 steps) on 16 vCPUs (AMD EPYC), summing to 3.5 min.", "r²SCAN single point, 7 runs: from 8 s (13 atoms, 4×4×4 k-mesh) to 32 s (39 atoms, 6 k-points, cell with vacuum) on 4 vCPUs (AMD EPYC), summing to 2.3 min.", "r²SCAN single point, 5 runs (cell with vacuum): from 17 s (39 atoms, 12 k-points) to 76 s (130 atoms, 6 k-points) on 16 vCPUs (AMD EPYC), summing to 3.0 min.", "r²SCAN single point with band energies, 3 runs (cell with vacuum): from 16 s (39 atoms, 16 k-points, bands at 12 k-points) to 2.4 min (130 atoms, 6 k-points, bands at 17 k-points) on 16 vCPUs (AMD EPYC), summing to 3.6 min.", "r²SCAN single point with band energies, 2 runs (13 atoms, bands at 1 k-point): 6 s (25 k-points) and 6 s (36 k-points) on 4 vCPUs (AMD EPYC).", "HSE06 single point with band energies (13 atoms, 25 k-points, bands at 3 k-points): 9 s on 16 vCPUs (AMD EPYC).", "HSE06 single point, 3 runs (cell with vacuum): from 23 s (26 atoms, 9 k-points) to 2.1 min (78 atoms, 4 k-points) on 16 vCPUs (AMD EPYC), summing to 3.6 min.", "Together these used 8.8 vCPU-hours.", "These runs were for 3 cuts of its faces together."]}}